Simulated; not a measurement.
{"formula": "CuCrHfS4", "space_group": "Imma", "property": "magnetic ordering temperature, exchange couplings and magnons", "method": {"name": "r²SCAN fit to collinear orders' energies, with a classical Monte Carlo", "program": "The DFT code and UppASD 6.0.2", "known_error": "On insulators in our tests, it came within a quarter of the measured ordering temperature for 8 of 17, and was mostly too high."}, "notes": ["The couplings are from the energies of collinear orders, with the relaxed crystal held. 14 runs were made, in cells of up to 28 atoms. The k-meshes have 32 to 64 points.", "The magnons are from linear spin-wave theory without anisotropy.", "The Curie–Weiss temperature is much rougher than an ordering temperature, and can have the wrong sign where couplings compete.", "A coupling's neighbours are the number of such pairs that an atom of its first site has, on average.", "With the same couplings, quantum spins S would have mean-field and Curie–Weiss temperatures (S + 1)/S times as large as these classical ones.", "For Cr, Mn, Fe and Ni, r²SCAN's couplings are about 1.2 to 2.2 times too strong (judging by Alaei et al., arXiv:2504.15764). Classical spins order too low, which partly hides that in the temperature.", "The values leave out spin–orbit coupling.", "The remaining notes are on the crystal's structure and ground state.", "r²SCAN can choose the wrong magnetic order, or give one to a crystal that really has none."], "caution": "Some of these results are doubtful; see the notes after them.", "structure": {"cell": {"a": 7.211, "b": 7.183, "c": 10.086}, "sites": [["Cu", "4e", 0, 0.25, 0.6201], ["Cr", "4a", 0, 0, 0], ["Hf", "4c", 0.25, 0.25, 0.25], ["S", "8h", 0, 0.0028, 0.2425], ["S", "8i", 0.2301, 0.25, 0.9995]], "relaxed_in": "r²SCAN", "starting_structure": "a calculated one from the Materials Project"}, "values": {"neel_temperature_K": 69, "mean_field_temperature_K": 102, "curie_weiss_temperature_K": -2.1, "model_keeps_the_order": true, "magnon_bandwidth_meV": 31, "fastest_magnon_speed_km_per_s": 6.8, "slowest_magnon_speed_km_per_s": 4.2, "mean_spins_with_what_they_induce_μB": {"Cr": 3.0}, "chief_couplings": [{"pair": "Cr–Cr", "distance_Å": 3.59, "neighbours": 2, "spins": "parallel", "J_meV": 8.1}, {"pair": "Cr–Cr", "distance_Å": 6.2, "neighbours": 4, "spins": "opposed", "J_meV": -0.6}, {"pair": "Cr–Cr", "distance_Å": 7.16, "neighbours": 4, "spins": "opposed", "J_meV": -1.8}, {"pair": "Cr–Cr", "distance_Å": 7.16, "neighbours": 4, "spins": "opposed", "J_meV": -1.0}, {"pair": "Cr–Cr", "distance_Å": 7.18, "neighbours": 2, "spins": "parallel", "J_meV": -1.2}, {"pair": "Cr–Cr", "distance_Å": 7.21, "neighbours": 2, "spins": "parallel", "J_meV": -0.44}]}, "ground_state": {"method": "r²SCAN", "program": "dft", "energy_above_hull_meV_per_atom": 0, "magnetic_order": "antiferromagnetic"}, "notes_on_the_results": {"notes": ["They are fitted to E = −Σ J e·e over pairs of unit vectors, so a positive J favours parallel spins. There are 6 couplings, out to 7.2 Å, which take in those of longer bonds. The fit misses the energies by 0.35 meV per spin, where those energies span 28 meV per spin. So large a misfit could hide weak couplings that matter, so the results are rough.", "All of one atom's couplings add up to: Cr +26.3 meV. In such a sum each counts as positive where it favours this order. In the model, parallel spins lie 13 meV per spin above this order, with the structure held.", "In the model this order is stable against every small turn, so no spiral, canting or other order lies lower.", "The remaining notes are on the crystal's structure and ground state.", "Without a U, the gap in r²SCAN of a compound with moments on an open d shell can be several times too narrow."]}, "run_times": {"this_property": ["r²SCAN single point, 12 runs (28 atoms, spin-polarised): from 15 s to 32 s (both of those: 32 k-points) on 16 vCPUs (AMD EPYC), summing to 4.1 min.", "r²SCAN single point, 2 runs (14 atoms, 4×4×4 k-mesh, spin-polarised): 20 to 24 s each on 4 vCPUs (AMD EPYC).", "UppASD, classical Heisenberg Monte Carlo temperature scan with the model's ground state and spin waves (4 spins and 36 couplings per cell, supercells of some thousands of spins): 24 s on 16 vCPUs (AMD EPYC).", "Together these used 75 vCPU-minutes."]}}